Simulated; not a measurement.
{"formula": "Mg3AgSn2", "space_group": "P4/mmm", "property": "orbital make-up of the electronic states", "method": {"name": "r²SCAN, with Löwdin's projections of the states", "program": "our DFT code", "known_error": "In our tests on 61 crystals, our DFT code and VASP agreed within 0.05 eV on a centre and 1 point on a share nine times in ten, but another choice of orbitals often changes a share by 10 to 60% of itself, and typically moves a centre by 0.1 eV, or by 0.3 for an early metal's d and 0.7 for a metal's p."}, "notes": ["Our DFT code projects the states on free atoms' orbitals, made orthogonal by Löwdin's method, and our own script averages over energy, so counts and shares are approximate.", "A shell's centre is the mean energy of the middle 80% of its filled states, over all its element's atoms, and its marks are the means around their 10% and 90% points. Its count includes its share of the bonds, so a formally empty shell has one too.", "Energies are from the Fermi level, and states are counted down to −12 eV, or −17 for Sn 5s and Sn 5p. A shell may have gaps between its marks, so its centre is a mean and needn't be a level. Weight in a distant band can pull a mark far out, and the centre too.", "Densities of states are of both spins, and are converged to about 5%, except beside narrow peaks and in dips. Those at the Fermi level are averaged over about 0.1 eV, so beside a steep edge they take in its tail.", "These states are calculated without spin–orbit coupling, which would split Sn 5p."], "caution": "Some of these results are doubtful; see the notes after them.", "structure": {"cell": {"a": 3.298, "c": 11.981}, "sites": [["Mg", "1a", 0, 0, 0], ["Mg", "2g", 0, 0, 0.3616], ["Ag", "1d", 0.5, 0.5, 0.5], ["Sn", "2h", 0.5, 0.5, 0.1804]], "relaxed_in": "r²SCAN", "starting_structure": "a calculated one from the Alexandria database"}, "values": {"filled_shells": {"Ag 4d": {"electrons_per_atom": 9.9, "centre_eV": -5.46, "lower_mark_eV": -6.0, "upper_mark_eV": -4.8}, "Sn 5s": {"electrons_per_atom": 1.8, "centre_eV": -7.2, "lower_mark_eV": -9.9, "upper_mark_eV": -2.1}, "Sn 5p": {"electrons_per_atom": 3.3, "centre_eV": -3.11, "lower_mark_eV": -6.9, "upper_mark_eV": -0.8}}, "states_at_the_fermi_level_per_eV_per_atom": 0.41, "mean_states_per_eV_per_atom_in_ranges_from_the_fermi_level": {"−1.5 to 0 eV": 0.34, "−0.3 to 0 eV": 0.38, "0 to 0.3 eV": 0.41, "0 to 1.5 eV": 0.38}, "shares_at_the_fermi_level_percent": {"Sn 5p": 36, "Sn 5s": 6, "Ag 4d": 1, "the rest": 56}, "states_at_the_fermi_level_per_eV_per_atom_of_its_element": {"Ag 4d": 0.035, "Sn 5s": 0.076, "Sn 5p": 0.44}}, "ground_state": {"method": "r²SCAN", "program": "our DFT code", "energy_above_hull_meV_per_atom": 108, "magnetic_order": "none"}, "notes_on_the_results": {"notes": ["Within 1.5 eV of the Fermi level the density of states, per eV and atom and averaged over about 0.1 eV, is highest (0.43) at +1.40 eV. Within 1.5 eV of the Fermi level it is lowest (0.31) at the lower end of that range.", "The rest of the states lies in shells that aren't named, such as most elements' outer s, or in no orbital, as between the atoms. At the Fermi level it is so large that the named shells are a poor description. Most metals' empty p shells aren't projected on, so their neighbours' counts and shares take in part of that weight."]}, "run_times": {"this_property": ["Our DFT code, r²SCAN single point with density of states (6 atoms, 363 k-points, 2,400-point k-mesh for the density of states): 30 s on 4 vCPUs (AMD EPYC)."]}}